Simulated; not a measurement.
{"formula": "VNi2Pd", "space_group": "I4/mmm", "property": "relaxed structure and formation energy", "method": {"name": "r²SCAN", "program": "dft", "known_error": "On magnetic metals in our tests, it missed measured formation enthalpies by 0.08 eV per atom and volumes by 2% on average. Its competing phases and elements may have used any of our builds. Put on one zero, their energies agreed within 0.13 meV per atom in nine of ten, but about one magnetic run in fifty ended in another state."}, "notes": ["A learned potential took the relaxation's first steps, and DFT finished it. No distortion of lower symmetry was looked for, except any that an order of spins or orbitals brings, so the crystal may be unstable against one.", "The hull is built from a list of measured and predicted phases of these elements, in the same method. Most of those were relaxed by a learned potential and then loosely by DFT, which in a few left the potential's cell as it was.", "In our tests the cohesive energies of 22 transition metals missed by 0.4 eV per atom on average, and a compound carries its elements' errors in proportion.", "The states at the Fermi level are averaged over about 0.1 eV.", "The formation energy is relative to bcc V, ferromagnetic fcc Ni and fcc Pd (ferromagnetic in r²SCAN, unlike the real metal; the moments lower that metal by about 10 meV per Pd atom).", "Our list of phases has no other structure of this formula, so none was compared.", "r²SCAN can give a metal moments that are too large, or that the real one lacks, and can choose the wrong order."], "structure": {"cell": {"a": 3.641, "c": 7.302}, "sites": [["V", "2a", 0, 0, 0], ["Ni", "4d", 0, 0.5, 0.25], ["Pd", "2b", 0, 0, 0.5]], "relaxed_in": "r²SCAN", "before_relaxation": {"source": "a calculated one from the Alexandria database", "space_group": "I4/mmm", "cell": {"a": 3.676, "c": 7.38}, "sites": [["V", "2a", 0, 0, 0], ["Ni", "4d", 0, 0.5, 0.25], ["Pd", "2b", 0, 0, 0.5]]}}, "values": {"formation_energy_eV_per_atom": -0.172, "energy_above_hull_meV_per_atom": 69, "cohesive_energy_eV_per_atom": 4.69, "band_gap_eV": 0.0, "states_at_fermi_level_per_eV_per_atom": 0.68, "unenhanced_sommerfeld_coefficient_mJ_per_K2_per_mol_of_atoms": 1.6, "density_g_per_cm3": 9.43, "volume_Å3_per_atom": 12.1, "magnetic_order": "antiferromagnetic", "kind_of_order_is_decided_in_this_method": true, "net_moment_μB_per_formula_unit": 0.0, "dimensions_of_bonding": 3, "is_polar": false, "nearest_neighbours_Å": {"Ni–Ni": 2.57, "V–Pd": 2.57}, "neighbours": {"V": "4 Pd at 2.57 Å and 8 Ni at 2.58 Å [cuboctahedron]", "Ni": "4 Ni at 2.57 Å, 4 V at 2.58 Å and 4 Pd at 2.58 Å [cuboctahedron]", "Pd": "4 V at 2.57 Å and 8 Ni at 2.58 Å [cuboctahedron]"}, "shortest_distances_of_other_pairs_Å": {"V–V": 3.64, "Pd–Pd": 3.64}, "lowest_mixture_of_other_formulas": [{"formula": "VNi3", "space_group": "I4/mmm", "share_of_atoms": 0.667, "formation_energy_eV_per_atom": -0.223, "structure_is_from": "the Materials Project"}, {"formula": "VPd3", "space_group": "I4/mmm", "share_of_atoms": 0.333, "formation_energy_eV_per_atom": -0.278, "structure_is_from": "the Materials Project"}], "energy_above_that_mixture_meV_per_atom": 69}, "run_times": {"relaxation_and_ground_state": ["The learned potential PET-OMat, first guess at the structure, which DFT may not use (4 atoms): 14 s on 4 vCPUs (AMD EPYC).", "r²SCAN single point, 7 runs: from 6 s (4 atoms, 972 k-points, light settings) to 33 s (16 atoms, 243 k-points, spin-polarised, light settings) on 4 vCPUs (AMD EPYC), summing to 99 s.", "r²SCAN single point, 4 runs (spin-polarised): from 11 s (8 atoms, 512 k-points, light settings) to 27 s (8 atoms, 2,400 k-points) on 16 vCPUs (AMD EPYC), summing to 70 s.", "r²SCAN relaxation (4 atoms, 800 k-points, spin-polarised, 5 steps): 17 s on 4 vCPUs (AMD EPYC).", "r²SCAN relaxation, 3 runs (spin-polarised): from 15 s (4 atoms, 4,800 k-points, 5 steps) to 31 s (8 atoms, 2,400 k-points, 4 steps) on 16 vCPUs (AMD EPYC), summing to 62 s.", "r²SCAN single point with band energies (8 atoms, 2,400 k-points, bands at 382 k-points, spin-polarised): 41 s on 16 vCPUs (AMD EPYC).", "Together these used 55 vCPU-minutes."]}}